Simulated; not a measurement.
{"step": "Ta(NH)Br3* + H* → Ta(NH)Br2* + HBr*", "face": "ε-TaN(10-11)", "about": "Part of a network of reactions for the thermal atomic layer deposition of TaN on itself. The slab was cut from the crystal at rev-vdW-DF2's lattice (a = 5.210, c = 2.913 Å), and is 9.2 Å thick, with its lowest 58% of atoms held and N outermost. In rev-vdW-DF2 it had the lowest surface energy of 12 endings with the film's own formula, of 4 low-index faces that aren't polar, each in its smallest cell. In rev-vdW-DF2's tests of this slab with Cl, CO and an adatom, a finer k-mesh than the energies' moved an energy of adsorption by up to 0.02 eV (0.7%), a wider cell (where the site was the same) by 0.006 eV (0.3%), and more held layers by 0.03 eV (1.1%), where the percentages are of those energies' mean size. Vibrations are taken on a rigid slab, so by the reduced mass the stretch of a bond to one of its N, other than H's, can be a quarter or more too low. The film is taken to be this form of the crystal, though it may grow in another, or be amorphous.", "method": "Plane-wave PAW DFT in our DFT code. rev-vdW-DF2 made the structures and vibrations, from starts that learned potentials proposed, and r²SCAN+rVV10, optB88-vdW and RPBE are single points on those structures. optB88-vdW is close kin to rev-vdW-DF2, so their agreement shows little, and RPBE has no dispersion, so it binds large fragments too weakly. A star marks what is adsorbed. Each fragment is alone in its cell on a clean face, where a film that grows is crowded and rough. Energies are electronic, with no zero-point energy unless they say so. The slab is Ta48N48, with its lowest 56 atoms held, in a cell of 1.12 nm² by 25 Å, with a dipole correction. Its k-mesh is 2×2 shifted for structures and 3×3 shifted for energies, which are extrapolated from a Gaussian smearing of 0.2 eV. Each energy had a search for lower electronic states. rev-vdW-DF2's also tested for a magnet, and the other methods have spin only where it found one. Wavenumbers are with the slab held still, so by the reduced mass the stretch of a bond to one of its atoms is too low, by up to about half where that atom is much the lighter. Reactants and products are each at their lowest found, and apart, from runs that aren't among those timed here. Atoms count as bonded within 1.22 times the sum of their covalent radii plus 0.1 Å, and hollows of different stacking aren't told apart.", "search": "The learned potential PET-MAD began 108 scans and 240 guesses with the bonds half made, and refined the lowest. Another learned potential climbed from 32 copies of the lowest tops. DFT tried 2 of the lowest paths, and a lower one may exist. Moves between sites and conformers are taken to be faster than the step. One calculator jumped between all these structures, which is the likely cause of any warning on its trajectory's energy. This is a second and harder search, whose top is given in place of the first one's.", "known_errors": ["Against 15 barriers of small molecules on Ru, Rh, Ir and NiAl, derived from measurements (three are those of functionals that match molecular beams, one of them RPBE), the mean absolute error was 0.41 eV (46% of the mean size) in rev-vdW-DF2, 0.50 (55%) in r²SCAN+rVV10, 0.35 (39%) in optB88-vdW and 0.16 (18%) in RPBE. On average rev-vdW-DF2 put the 7 from the gas 0.56 eV (77%) too low, the 5 splittings on the surface 0.29 eV (31%) too low and the 3 recombinations 0.28 eV (22%) too high. In rev-vdW-DF2, 29 differences between them of over 0.2 eV (0.87 on average) were 58% off, and 86% had the right sign. So rev-vdW-DF2 missed our pass mark (0.2 eV and 25%, with differences under 50% off and 85% right in sign). RPBE met it. Trends between faces are barely tested. No measured case had a halogen, a precursor or a large ligand, or was on Mo or a silicide.", "In all 26 whole reactions that were checked against tabulated enthalpies (of metal halides, carbonyls and RuO₄), all four methods put the way from the gaseous precursor to the film too far uphill, by a mean 1.6 to 1.9 eV a molecule (47% to 57% of the mean size). Their spread doesn't show this error, and how it's shared among the steps is unknown.", "A random 162 steps were searched again on PET-MAD alone, about three times as hard and from another seed. In rev-vdW-DF2 its top was over 0.1 eV lower (about 14% of a typical barrier) in 24, and that much higher in 11. Only 10 of the lower ones were converged saddles that lead to the products, and those were at most 0.5 eV lower.", "As a test of the program alone, VASP made r²SCAN+rVV10 single points on the same structures for 1099 steps of smaller fragments without spin. Its barriers differed from our DFT code's by a mean 0.004 eV (0.6% of their mean size), and by at most 0.03."], "outcome": "On the lowest proposed path DFT couldn't converge this step's saddle, so the barrier is only an estimate, which may be too high or too low. The top is no stationary point: DFT relaxed it with its reacting coordinates held where PET-MAD's path was highest, and with springs on any other bond within the adsorbate that was about to part. Its distances from the slab were held too, as a first relaxation slid away from that point or was otherwise unsound. ", "reaction_energy_eV": {"rev-vdW-DF2": 1.67, "r²SCAN+rVV10": 1.7, "optB88-vdW": 1.6, "RPBE": 1.32, "range": "0.38 eV, 24% of their mean size (0.10 eV without RPBE)", "signs": "agree"}, "in_rev-vdW-DF2": {"apart": {"Ta(NH)Br3*": "Ta to 2 N and 4 Ta; Br to 2 Ta (×2); N to 2 Ta", "H*": "H to 2 Ta", "Ta(NH)Br2*": "Ta to 1 N and 4 Ta; Br to 1 Ta; N to 2 Ta", "HBr*": "Br to 1 Ta"}, "at_the_top": {"bonds_to_the_slab_Å": {"Ta1–N(s)": [2.08], "Ta1–Ta(s)": [2.79, 2.92, 3.3, 3.31], "Br3–Ta(s)": [2.85], "Br4–Ta(s)": [2.71], "N5–Ta(s)": [2.12, 2.33]}, "own_bonds_Å": {"Ta1–Br2": 2.54, "Ta1–Br4": 2.6, "Ta1–N5": 2.03, "N5–H6": 1.03, "Br3–H7": 1.44}, "bader_charge_e": -0.64, "bader_charges_e": {"Ta1": 1.56, "Br2": -0.54, "Br3": -0.22, "Br4": -0.56, "N5": -1.45, "H6": 0.38, "H7": 0.19}, "work_function_eV": {"clean": 4.28, "with_it": 4.2}, "d_band_centre_of_the_bonded_atoms_when_clean_eV": 0.88, "largest_move_of_a_slab_atom_Å": 0.2, "wavenumbers_cm-1": "252i 21 30 47 58 73 81 108 113 124 147 188 208 280 352 494 535 716 816 2268 3297"}}, "run_times": ["a search for a fragment's poses with the learned potential PET-MAD (102 atoms): 2,231 s on 16 vCPUs (AMD EPYC).", "a search for a step's saddles with the learned potential PET-MAD (103 atoms): 3,797 s on 16 vCPUs (AMD EPYC).", "rev-vdW-DF2 search for a saddle and its ends in our DFT code, with the learned potential PET-MAD choosing the steps, 2 runs (103 atoms): 507 to 15,136 s each on 16 vCPUs (AMD EPYC, Intel Xeon).", "rev-vdW-DF2 relaxation of a slab in our DFT code (96 atoms): 72 s on 16 vCPUs (AMD EPYC).", "rev-vdW-DF2 single point on a slab in our DFT code, with a search for lower electronic states, 3 runs (96 to 103 atoms): 51 to 1,028 s each on 16 vCPUs (Intel Xeon).", "r²SCAN+rVV10 single point on a slab in our DFT code, with a search for lower electronic states, 2 runs (96 to 103 atoms): 237 to 514 s each on 16 vCPUs (AMD EPYC, Intel Xeon).", "optB88-vdW single point on a slab in our DFT code, with a search for lower electronic states, 2 runs (96 to 103 atoms): 78 to 98 s each on 16 vCPUs (AMD EPYC).", "RPBE single point on a slab in our DFT code, with a search for lower electronic states, 2 runs (96 to 103 atoms): 153 to 269 s each on 16 vCPUs (Intel Xeon).", "searches for saddles and their ends with a learned potential, and not DFT (103 atoms): 31 s on one shared H100.", "rev-vdW-DF2 relaxation of a held top in our DFT code, with the learned potential PET-MAD choosing the steps (103 atoms): 509 s on 16 vCPUs (Intel Xeon).", "rev-vdW-DF2 force constants of an adsorbate by finite differences in our DFT code, 2 runs (103 atoms): 963 to 1,305 s each on 16 vCPUs (Intel Xeon)."]}